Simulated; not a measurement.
{"material": "amorphous Ge₀.₆Al₀.₄O₁.₈ on 4H-SiC", "family": "amorphous insulators on GaN and silicon carbide", "design": {"channel": "4H-SiC", "host": "Ge", "guest": "Al", "share": 0.4, "nitrogen": 0}, "what": "one periodic stack of amorphous Ge₀.₆Al₀.₄O₁.₈ and 4H-SiC(0001), with two interfaces", "formula": "Al16C120Ge24H24O84Si120", "method": "Quenched from the melt with the learned potential PET-MAD, and partly relaxed in r²SCAN with the channel's inner planes held. The barriers use this stack's line-up, HSE06 edges for the channel, and dielectric-dependent PBE0 edges for the vibrating glass. The channel is two mirrored halves, whose backs are capped with hydrogen and face each other across a gap.", "check_against_measurements": {"summary": "Barriers for holes were compared with 18 photoemission values from three groups, mostly of simple oxides on GaN. A change of insulator within one group's values was 0.63 eV off, against 1.03 eV for predicting no change, but among the metal oxides alone it was hardly better than predicting no change. Barriers for electrons failed the same check (1.6 eV off, no better than no change), and oxynitrides, the interface's own dipole and the other properties are unchecked.", "properties": {"barrier for holes": {"bar": "missed, with an error in a change of 0.63 eV, where 0.5 was allowed and predicting no change gives 1.03", "least_change_taken_as_resolved": "0.65 eV"}}, "failed": {"barrier for electrons": "an error in a change of 1.63 eV, against a bar of 0.50 and 1.60 for predicting no change"}}, "known_limit": "Against 12 measured cases on GaN and SiC, ten of this method's conduction edges were within about 0.8 eV, as often high as low. MgO's was about 3 eV too low, and that of an oxide of Al and Ti 1.5 eV too high. So a change in the barrier for electrons between insulators was no better than predicting none.", "caveats": ["By our own rule, a cell is partly crystallised if its cations' strongest Bragg peak is over half a perfect crystal's. Glassy ones have 0.15 to 0.4 of it, and some lie between.", "The hybrid's gaps of these glasses can miss those of real films by about 2 eV either way. Silica's is 9.9 eV against a measured 8.9 (Afanas'ev and Stesmans, 2000), and MgO's barriers on GaN are 2.3 eV for holes and 0.1 for electrons, against a measured 1.2 and 2.8 (Supardan and colleagues, 2019)."], "quench_ps": 13.8, "partly_crystallised": false, "strongest_bragg_peak_of_the_cations": 0.238, "barriers_ev": {"electrons": 0.874, "holes": 2.653}, "r2scan_gap_at_one_k_point_ev": 2.979, "largest_force_left_ev_angstrom": 0.09, "structure_from_learned_potential": {"lattice_angstrom": [[9.228, 5.328, 0.0], [-9.228, 5.328, 0.0], [0.0, 0.0, 47.011]], "sites_fractional": [["Si", 0.004, 0.5031, 0.5828], ["Si", 0.1642, 0.8372, 0.5846], ["Si", 0.0071, 0.0085, 0.5843], ["Si", 0.1636, 0.3327, 0.5819], ["Si", 0.3335, 0.6668, 0.5825], ["Si", 0.3386, 0.1748, 0.583], ["Si", 0.5009, 0.505, 0.5816], ["Si", 0.6656, 0.8348, 0.5827], ["Si", 0.5013, 0.0042, 0.5829], ["Si", 0.6695, 0.336, 0.5814], ["Si", 0.83, 0.6663, 0.5845], ["Si", 0.8345, 0.1699, 0.5814], ["C", 0.1697, 0.6727, 0.57], ["C", 0.3333, 0.0034, 0.5707], ["C", 0.1704, 0.1706, 0.5691], ["C", 0.3323, 0.5005, 0.569], ["C", 0.4991, 0.8354, 0.5699], ["C", 0.5042, 0.3398, 0.5692], ["C", 0.6665, 0.6696, 0.5692], ["C", 0.8352, 0.0013, 0.5706], ["C", 0.6667, 0.1681, 0.5683], ["C", 0.8363, 0.5033, 0.5699], ["C", 0.998, 0.8358, 0.571], ["C", 0.0002, 0.3349, 0.5684], ["Si", 0.1673, 0.6682, 0.5297], ["Si", 0.3329, 0.0002, 0.5299], ["Si", 0.1671, 0.167, 0.5293], ["Si", 0.3329, 0.4998, 0.529], ["Si", 0.4995, 0.8336, 0.5295], ["Si", 0.5006, 0.3345, 0.5291], ["Si", 0.6669, 0.6672, 0.5293], ["Si", 0.8339, 0.9998, 0.5298], ["Si", 0.6666, 0.1668, 0.5288], ["Si", 0.8341, 0.5008, 0.5296], ["Si", 0.9995, 0.8337, 0.5302], ["Si", 0.9999, 0.3336, 0.5289], ["C", 0.1667, 0.5, 0.5161], ["C", 0.3333, 0.8333, 0.5161], ["C", 0.1667, 1.0, 0.5161], ["C", 0.3333, 0.3333, 0.5161], ["C", 0.5, 0.6667, 0.5161], ["C", 0.5, 0.1667, 0.5161], ["C", 0.6667, 0.5, 0.5161], ["C", 0.8333, 0.8333, 0.5161], ["C", 0.6667, 1.0, 0.5161], ["C", 0.8333, 0.3333, 0.5161], ["C", 0.0, 0.6667, 0.5161], ["C", 0.0, 0.1667, 0.5161], ["Si", 0.1667, 0.5, 0.4758], ["Si", 0.3333, 0.8333, 0.4758], ["Si", 0.1667, 1.0, 0.4758], ["Si", 0.3333, 0.3333, 0.4758], ["Si", 0.5, 0.6667, 0.4758], ["Si", 0.5, 0.1667, 0.4758], ["Si", 0.6667, 0.5, 0.4758], ["Si", 0.8333, 0.8333, 0.4758], ["Si", 0.6667, 1.0, 0.4758], ["Si", 0.8333, 0.3333, 0.4758], ["Si", 0.0, 0.6667, 0.4758], ["Si", 0.0, 0.1667, 0.4758], ["C", 0.1667, 0.6667, 0.4624], ["C", 0.3333, 0.0, 0.4624], ["C", 0.1667, 0.1667, 0.4624], ["C", 0.3333, 0.5, 0.4624], ["C", 0.5, 0.8333, 0.4624], ["C", 0.5, 0.3333, 0.4624], ["C", 0.6667, 0.6667, 0.4624], ["C", 0.8333, 0.0, 0.4624], ["C", 0.6667, 0.1667, 0.4624], ["C", 0.8333, 0.5, 0.4624], ["C", 0.0, 0.8333, 0.4624], ["C", 0.0, 0.3333, 0.4624], ["Si", 0.1667, 0.6667, 0.4222], ["Si", 0.3333, 0.0, 0.4222], ["Si", 0.1667, 0.1667, 0.4222], ["Si", 0.3333, 0.5, 0.4222], ["Si", 0.5, 0.8333, 0.4222], ["Si", 0.5, 0.3333, 0.4222], ["Si", 0.6667, 0.6667, 0.4222], ["Si", 0.8333, 0.0, 0.4222], ["Si", 0.6667, 0.1667, 0.4222], ["Si", 0.8333, 0.5, 0.4222], ["Si", 0.0, 0.8333, 0.4222], ["Si", 0.0, 0.3333, 0.4222], ["C", 1.0, 0.5, 0.409], ["C", 0.1667, 0.8333, 0.409], ["C", 0.0, 0.0, 0.409], ["C", 0.1667, 0.3333, 0.409], ["C", 0.3333, 0.6667, 0.409], ["C", 0.3333, 0.1667, 0.409], ["C", 0.5, 0.5, 0.409], ["C", 0.6667, 0.8333, 0.409], ["C", 0.5, 1.0, 0.409], ["C", 0.6667, 0.3333, 0.409], ["C", 0.8333, 0.6667, 0.409], ["C", 0.8333, 0.1667, 0.409], ["Si", 1.0, 0.5, 0.3687], ["Si", 0.1667, 0.8333, 0.3687], ["Si", 0.0, 0.0, 0.3687], ["Si", 0.1667, 0.3333, 0.3687], ["Si", 0.3333, 0.6667, 0.3687], ["Si", 0.3333, 0.1667, 0.3687], ["Si", 0.5, 0.5, 0.3687], ["Si", 0.6667, 0.8333, 0.3687], ["Si", 0.5, 1.0, 0.3687], ["Si", 0.6667, 0.3333, 0.3687], ["Si", 0.8333, 0.6667, 0.3687], ["Si", 0.8333, 0.1667, 0.3687], ["C", 0.1667, 0.6667, 0.3553], ["C", 0.3333, 0.0, 0.3553], ["C", 0.1667, 0.1667, 0.3553], ["C", 0.3333, 0.5, 0.3553], ["C", 0.5, 0.8333, 0.3553], ["C", 0.5, 0.3333, 0.3553], ["C", 0.6667, 0.6667, 0.3553], ["C", 0.8333, 0.0, 0.3553], ["C", 0.6667, 0.1667, 0.3553], ["C", 0.8333, 0.5, 0.3553], ["C", 0.0, 0.8333, 0.3553], ["C", 0.0, 0.3333, 0.3553], ["H", 0.1667, 0.6667, 0.3325], ["H", 0.3333, 0.0, 0.3325], ["H", 0.1667, 0.1667, 0.3325], ["H", 0.3333, 0.5, 0.3325], ["H", 0.5, 0.8333, 0.3325], ["H", 0.5, 0.3333, 0.3325], ["H", 0.6667, 0.6667, 0.3325], ["H", 0.8333, 0.0, 0.3325], ["H", 0.6667, 0.1667, 0.3325], ["H", 0.8333, 0.5, 0.3325], ["H", 0.0, 0.8333, 0.3325], ["H", 0.0, 0.3333, 0.3325], ["Si", 0.0023, 0.4994, 0.9976], ["Si", 0.1634, 0.8399, 0.9979], ["Si", 0.999, 0.0042, 0.0011], ["Si", 0.1682, 0.3402, 0.9995], ["Si", 0.334, 0.674, 0.0019], ["Si", 0.3306, 0.169, 0.9992], ["Si", 0.4965, 0.5032, 0.0007], ["Si", 0.6655, 0.8342, 0.0014], ["Si", 0.5051, 0.0083, 0.0023], ["Si", 0.6658, 0.3347, 0.9987], ["Si", 0.8282, 0.6664, 0.9991], ["Si", 0.8345, 0.1716, 0.0006], ["C", 0.1641, 0.6713, 0.0118], ["C", 0.3333, 0.0027, 0.0126], ["C", 0.1672, 0.1722, 0.0135], ["C", 0.3325, 0.5051, 0.0139], ["C", 0.5019, 0.839, 0.0145], ["C", 0.4986, 0.3359, 0.0122], ["C", 0.6638, 0.6679, 0.014], ["C", 0.8313, 0.0017, 0.0133], ["C", 0.6684, 0.172, 0.0147], ["C", 0.8351, 0.5014, 0.0116], ["C", 0.9974, 0.8348, 0.013], ["C", 0.002, 0.3367, 0.0134], ["Si", 0.1652, 0.6674, 0.0529], ["Si", 0.3328, 0.0003, 0.0533], ["Si", 0.167, 0.168, 0.0535], ["Si", 0.3329, 0.5004, 0.0539], ["Si", 0.5006, 0.8343, 0.0543], ["Si", 0.4997, 0.3335, 0.053], ["Si", 0.6664, 0.6668, 0.0539], ["Si", 0.833, 0.0002, 0.0537], ["Si", 0.6671, 0.168, 0.0541], ["Si", 0.834, 0.5001, 0.0526], ["Si", 0.9997, 0.8331, 0.0532], ["Si", 0.0005, 0.3342, 0.0534], ["C", 0.1667, 0.5, 0.0668], ["C", 0.3333, 0.8333, 0.0668], ["C", 0.1667, 1.0, 0.0668], ["C", 0.3333, 0.3333, 0.0668], ["C", 0.5, 0.6667, 0.0668], ["C", 0.5, 0.1667, 0.0668], ["C", 0.6667, 0.5, 0.0668], ["C", 0.8333, 0.8333, 0.0668], ["C", 0.6667, 1.0, 0.0668], ["C", 0.8333, 0.3333, 0.0668], ["C", 0.0, 0.6667, 0.0668], ["C", 0.0, 0.1667, 0.0668], ["Si", 0.1667, 0.5, 0.1071], ["Si", 0.3333, 0.8333, 0.1071], ["Si", 0.1667, 1.0, 0.1071], ["Si", 0.3333, 0.3333, 0.1071], ["Si", 0.5, 0.6667, 0.1071], ["Si", 0.5, 0.1667, 0.1071], ["Si", 0.6667, 0.5, 0.1071], ["Si", 0.8333, 0.8333, 0.1071], ["Si", 0.6667, 1.0, 0.1071], ["Si", 0.8333, 0.3333, 0.1071], ["Si", 0.0, 0.6667, 0.1071], ["Si", 0.0, 0.1667, 0.1071], ["C", 0.1667, 0.6667, 0.1205], ["C", 0.3333, 0.0, 0.1205], ["C", 0.1667, 0.1667, 0.1205], ["C", 0.3333, 0.5, 0.1205], ["C", 0.5, 0.8333, 0.1205], ["C", 0.5, 0.3333, 0.1205], ["C", 0.6667, 0.6667, 0.1205], ["C", 0.8333, 0.0, 0.1205], ["C", 0.6667, 0.1667, 0.1205], ["C", 0.8333, 0.5, 0.1205], ["C", 0.0, 0.8333, 0.1205], ["C", 0.0, 0.3333, 0.1205], ["Si", 0.1667, 0.6667, 0.1607], ["Si", 0.3333, 0.0, 0.1607], ["Si", 0.1667, 0.1667, 0.1607], ["Si", 0.3333, 0.5, 0.1607], ["Si", 0.5, 0.8333, 0.1607], ["Si", 0.5, 0.3333, 0.1607], ["Si", 0.6667, 0.6667, 0.1607], ["Si", 0.8333, 0.0, 0.1607], ["Si", 0.6667, 0.1667, 0.1607], ["Si", 0.8333, 0.5, 0.1607], ["Si", 0.0, 0.8333, 0.1607], ["Si", 0.0, 0.3333, 0.1607], ["C", 1.0, 0.5, 0.174], ["C", 0.1667, 0.8333, 0.174], ["C", 0.0, 0.0, 0.174], ["C", 0.1667, 0.3333, 0.174], ["C", 0.3333, 0.6667, 0.174], ["C", 0.3333, 0.1667, 0.174], ["C", 0.5, 0.5, 0.174], ["C", 0.6667, 0.8333, 0.174], ["C", 0.5, 1.0, 0.174], ["C", 0.6667, 0.3333, 0.174], ["C", 0.8333, 0.6667, 0.174], ["C", 0.8333, 0.1667, 0.174], ["Si", 1.0, 0.5, 0.2142], ["Si", 0.1667, 0.8333, 0.2142], ["Si", 0.0, 0.0, 0.2142], ["Si", 0.1667, 0.3333, 0.2142], ["Si", 0.3333, 0.6667, 0.2142], ["Si", 0.3333, 0.1667, 0.2142], ["Si", 0.5, 0.5, 0.2142], ["Si", 0.6667, 0.8333, 0.2142], ["Si", 0.5, 1.0, 0.2142], ["Si", 0.6667, 0.3333, 0.2142], ["Si", 0.8333, 0.6667, 0.2142], ["Si", 0.8333, 0.1667, 0.2142], ["C", 0.1667, 0.6667, 0.2276], ["C", 0.3333, 0.0, 0.2276], ["C", 0.1667, 0.1667, 0.2276], ["C", 0.3333, 0.5, 0.2276], ["C", 0.5, 0.8333, 0.2276], ["C", 0.5, 0.3333, 0.2276], ["C", 0.6667, 0.6667, 0.2276], ["C", 0.8333, 0.0, 0.2276], ["C", 0.6667, 0.1667, 0.2276], ["C", 0.8333, 0.5, 0.2276], ["C", 0.0, 0.8333, 0.2276], ["C", 0.0, 0.3333, 0.2276], ["H", 0.1667, 0.6667, 0.2504], ["H", 0.3333, 0.0, 0.2504], ["H", 0.1667, 0.1667, 0.2504], ["H", 0.3333, 0.5, 0.2504], ["H", 0.5, 0.8333, 0.2504], ["H", 0.5, 0.3333, 0.2504], ["H", 0.6667, 0.6667, 0.2504], ["H", 0.8333, 0.0, 0.2504], ["H", 0.6667, 0.1667, 0.2504], ["H", 0.8333, 0.5, 0.2504], ["H", 0.0, 0.8333, 0.2504], ["H", 0.0, 0.3333, 0.2504], ["O", 0.1592, 0.8629, 0.9628], ["Ge", 0.0834, 0.4135, 0.9372], ["O", 0.8902, 0.5433, 0.6656], ["O", 0.5076, 0.2362, 0.7127], ["Al", 0.7103, 0.7122, 0.9418], ["Ge", 0.5269, 0.6637, 0.6962], ["O", 0.9863, 0.1293, 0.668], ["O", 0.1879, 0.0486, 0.6642], ["O", 0.1762, 0.7757, 0.6746], ["O", 0.6615, 0.3206, 0.6165], ["O", 0.6985, 0.0086, 0.8227], ["Ge", 0.148, 0.0143, 0.9484], ["O", 0.7143, 0.7664, 0.7697], ["Al", 0.8772, 0.2186, 0.8959], ["Al", 0.1166, 0.0144, 0.841], ["O", 0.9446, 0.9707, 0.7201], ["O", 0.7085, 0.1884, 0.667], ["O", 0.172, 0.7186, 0.8964], ["O", 0.3427, 0.3204, 0.9175], ["O", 0.5536, 0.6185, 0.9172], ["Ge", 0.0152, 0.5769, 0.8832], ["O", 0.7993, 0.6585, 0.9656], ["O", 0.8449, 0.8395, 0.9223], ["O", 0.4991, 0.5124, 0.6181], ["O", 0.1528, 0.3335, 0.6171], ["Ge", 0.1169, 0.8696, 0.654], ["O", 0.1841, 0.3653, 0.9646], ["Ge", 0.3912, 0.4803, 0.9345], ["Al", 0.7894, 0.6217, 0.655], ["Al", 0.9065, 0.9441, 0.6838], ["Al", 0.8705, 0.8944, 0.8886], ["O", 0.8904, 0.2358, 0.7122], ["O", 0.1229, 0.4847, 0.6698], ["O", 0.8652, 0.2517, 0.8576], ["O", 0.2709, 0.9908, 0.7473], ["O", 0.8311, 0.1791, 0.9666], ["O", 0.3495, 0.6975, 0.9672], ["Ge", 0.5206, 0.6802, 0.6382], ["Ge", 0.1802, 0.222, 0.8978], ["Al", 0.8445, 0.701, 0.8531], ["O", 0.1882, 0.3416, 0.8699], ["O", 0.0036, 0.0128, 0.9667], ["O", 0.7387, 0.943, 0.6822], ["Ge", 0.7773, 0.6567, 0.7834], ["Ge", 0.9289, 0.3901, 0.8321], ["Al", 0.8482, 0.0857, 0.8437], ["O", 0.6504, 0.6744, 0.6659], ["O", 0.4219, 0.5493, 0.7729], ["O", 0.5314, 0.0124, 0.966], ["O", 0.0616, 0.5441, 0.8482], ["O", 0.6479, 0.8237, 0.6176], ["O", 0.3725, 0.239, 0.7681], ["O", 0.4651, 0.3185, 0.8187], ["O", 0.0456, 0.2611, 0.7574], ["Ge", 0.6305, 0.0208, 0.7903], ["Ge", 0.6186, 0.3188, 0.8043], ["O", 0.5589, 0.1425, 0.7925], ["O", 0.2967, 0.3288, 0.6587], ["Ge", 0.6749, 0.1745, 0.6312], ["O", 0.9901, 0.8792, 0.8629], ["O", 0.861, 0.5845, 0.8767], ["O", 0.0331, 0.0369, 0.6185], ["O", 0.6565, 0.311, 0.9647], ["Ge", 0.5357, 0.726, 0.7626], ["Ge", 0.3286, 0.3363, 0.8476], ["O", 0.0281, 0.5057, 0.6164], ["Al", 0.1635, 0.4916, 0.6346], ["Ge", 0.3505, 0.1632, 0.7328], ["Ge", 0.8208, 0.1312, 0.6829], ["Al", 0.6912, 0.1859, 0.948], ["O", 0.8074, 0.6508, 0.6181], ["O", 0.265, 0.5386, 0.9224], ["O", 0.0895, 0.0764, 0.7749], ["O", 0.4246, 0.6819, 0.6685], ["O", 0.8251, 0.3788, 0.7564], ["O", 0.2509, 0.1556, 0.8631], ["Ge", 0.8842, 0.5386, 0.7379], ["Ge", 0.1435, 0.172, 0.6458], ["O", 0.3362, 0.6421, 0.618], ["O", 0.5185, 0.02, 0.6179], ["O", 0.5317, 0.7616, 0.7257], ["O", 0.0049, 0.0956, 0.8263], ["O", 0.255, 0.3389, 0.8103], ["O", 0.4948, 0.5145, 0.9658], ["Al", 0.2445, 0.0473, 0.7812], ["O", 0.4104, 0.6776, 0.8701], ["O", 0.0364, 0.2437, 0.918], ["O", 0.7825, 0.4099, 0.8218], ["O", 0.8252, 0.1727, 0.6162], ["O", 0.0164, 0.4913, 0.9627], ["O", 0.3539, 0.2016, 0.6171], ["O", 0.1579, 0.8416, 0.619], ["O", 0.7572, 0.0826, 0.7635], ["Al", 0.8704, 0.2484, 0.7486], ["O", 0.2234, 0.205, 0.7187], ["O", 0.9313, 0.8128, 0.665], ["O", 0.973, 0.3127, 0.8038], ["O", 0.2084, 0.9862, 0.8147], ["O", 0.0398, 0.5802, 0.7191], ["O", 0.4896, 0.4702, 0.8612], ["Al", 0.4476, 0.35, 0.6405], ["O", 0.4695, 0.8492, 0.916], ["Ge", 0.4969, 0.844, 0.9507], ["Ge", 0.0637, 0.1201, 0.7388], ["Al", 0.4266, 0.4025, 0.7874], ["O", 0.6457, 0.8217, 0.9648], ["O", 0.6312, 0.4664, 0.7807], ["Al", 0.5407, 0.6351, 0.8771], ["O", 0.4943, 0.8469, 0.7798], ["O", 0.1303, 0.0446, 0.9125], ["O", 0.9201, 0.6766, 0.7622], ["O", 0.8705, 0.0527, 0.8796], ["O", 0.3108, 0.1552, 0.9646], ["O", 0.718, 0.1653, 0.9137], ["O", 0.7224, 0.7495, 0.8686], ["Al", 0.3264, 0.7047, 0.8976], ["Ge", 0.5846, 0.4143, 0.7005], ["O", 0.4769, 0.4905, 0.7092], ["Ge", 0.0737, 0.2222, 0.7964], ["Ge", 0.0521, 0.5896, 0.6819], ["O", 0.8358, 0.7005, 0.8172], ["O", 0.7507, 0.5374, 0.7151], ["O", 0.9746, 0.4257, 0.9064], ["O", 0.6013, 0.4149, 0.663]]}, "structure_after_r2scan": {"lattice_angstrom": [[9.228, 5.328, 0.0], [-9.228, 5.328, 0.0], [0.0, 0.0, 47.011]], "sites_fractional": [["Si", 0.003, 0.5007, 0.5827], ["Si", 0.1635, 0.8338, 0.5843], ["Si", 0.0058, 0.0054, 0.5842], ["Si", 0.1628, 0.3302, 0.5818], ["Si", 0.3327, 0.6641, 0.5827], ["Si", 0.3368, 0.171, 0.5827], ["Si", 0.4995, 0.5009, 0.5816], ["Si", 0.6642, 0.8313, 0.5832], ["Si", 0.5006, 0.0015, 0.583], ["Si", 0.6692, 0.3334, 0.5814], ["Si", 0.8293, 0.663, 0.5842], ["Si", 0.8342, 0.1676, 0.5815], ["C", 0.1691, 0.6701, 0.57], ["C", 0.3325, 0.0005, 0.5707], ["C", 0.1691, 0.168, 0.5691], ["C", 0.3319, 0.4982, 0.5691], ["C", 0.4986, 0.833, 0.5702], ["C", 0.5031, 0.3366, 0.5692], ["C", 0.6655, 0.6668, 0.5695], ["C", 0.834, 0.9986, 0.5709], ["C", 0.6663, 0.1656, 0.5683], ["C", 0.8355, 0.5008, 0.5697], ["C", 0.9974, 0.8333, 0.571], ["C", 0.9993, 0.3327, 0.5684], ["Si", 0.1674, 0.6677, 0.5297], ["Si", 0.3328, 0.9997, 0.5299], ["Si", 0.1669, 0.1667, 0.5293], ["Si", 0.3329, 0.4994, 0.5291], ["Si", 0.4993, 0.8332, 0.5296], ["Si", 0.5006, 0.3342, 0.5291], ["Si", 0.6666, 0.6667, 0.5294], ["Si", 0.8335, 0.9992, 0.5299], ["Si", 0.6666, 0.1664, 0.5289], ["Si", 0.834, 0.5003, 0.5296], ["Si", 0.9993, 0.8332, 0.5302], ["Si", 0.9996, 0.3331, 0.5289], ["C", 0.1667, 0.5, 0.5161], ["C", 0.3333, 0.8333, 0.5161], ["C", 0.1667, 1.0, 0.5161], ["C", 0.3333, 0.3333, 0.5161], ["C", 0.5, 0.6667, 0.5161], ["C", 0.5, 0.1667, 0.5161], ["C", 0.6667, 0.5, 0.5161], ["C", 0.8333, 0.8333, 0.5161], ["C", 0.6667, 1.0, 0.5161], ["C", 0.8333, 0.3333, 0.5161], ["C", 0.0, 0.6667, 0.5161], ["C", 0.0, 0.1667, 0.5161], ["Si", 0.1667, 0.5, 0.4758], ["Si", 0.3333, 0.8333, 0.4758], ["Si", 0.1667, 1.0, 0.4758], ["Si", 0.3333, 0.3333, 0.4758], ["Si", 0.5, 0.6667, 0.4758], ["Si", 0.5, 0.1667, 0.4758], ["Si", 0.6667, 0.5, 0.4758], ["Si", 0.8333, 0.8333, 0.4758], ["Si", 0.6667, 1.0, 0.4758], ["Si", 0.8333, 0.3333, 0.4758], ["Si", 0.0, 0.6667, 0.4758], ["Si", 0.0, 0.1667, 0.4758], ["C", 0.1667, 0.6667, 0.4624], ["C", 0.3333, 0.0, 0.4624], ["C", 0.1667, 0.1667, 0.4624], ["C", 0.3333, 0.5, 0.4624], ["C", 0.5, 0.8333, 0.4624], ["C", 0.5, 0.3333, 0.4624], ["C", 0.6667, 0.6667, 0.4624], ["C", 0.8333, 0.0, 0.4624], ["C", 0.6667, 0.1667, 0.4624], ["C", 0.8333, 0.5, 0.4624], ["C", 0.0, 0.8333, 0.4624], ["C", 0.0, 0.3333, 0.4624], ["Si", 0.1667, 0.6667, 0.4222], ["Si", 0.3333, 0.0, 0.4222], ["Si", 0.1667, 0.1667, 0.4222], ["Si", 0.3333, 0.5, 0.4222], ["Si", 0.5, 0.8333, 0.4222], ["Si", 0.5, 0.3333, 0.4222], ["Si", 0.6667, 0.6667, 0.4222], ["Si", 0.8333, 0.0, 0.4222], ["Si", 0.6667, 0.1667, 0.4222], ["Si", 0.8333, 0.5, 0.4222], ["Si", 0.0, 0.8333, 0.4222], ["Si", 0.0, 0.3333, 0.4222], ["C", 1.0, 0.5, 0.409], ["C", 0.1667, 0.8333, 0.409], ["C", 0.0, 0.0, 0.409], ["C", 0.1667, 0.3333, 0.409], ["C", 0.3333, 0.6667, 0.409], ["C", 0.3333, 0.1667, 0.409], ["C", 0.5, 0.5, 0.409], ["C", 0.6667, 0.8333, 0.409], ["C", 0.5, 1.0, 0.409], ["C", 0.6667, 0.3333, 0.409], ["C", 0.8333, 0.6667, 0.409], ["C", 0.8333, 0.1667, 0.409], ["Si", 1.0, 0.5, 0.3687], ["Si", 0.1667, 0.8333, 0.3687], ["Si", 0.0, 0.0, 0.3687], ["Si", 0.1667, 0.3333, 0.3687], ["Si", 0.3333, 0.6667, 0.3687], ["Si", 0.3333, 0.1667, 0.3687], ["Si", 0.5, 0.5, 0.3687], ["Si", 0.6667, 0.8333, 0.3687], ["Si", 0.5, 1.0, 0.3687], ["Si", 0.6667, 0.3333, 0.3687], ["Si", 0.8333, 0.6667, 0.3687], ["Si", 0.8333, 0.1667, 0.3687], ["C", 0.1667, 0.6667, 0.3553], ["C", 0.3333, 0.0, 0.3553], ["C", 0.1667, 0.1667, 0.3553], ["C", 0.3333, 0.5, 0.3553], ["C", 0.5, 0.8333, 0.3553], ["C", 0.5, 0.3333, 0.3553], ["C", 0.6667, 0.6667, 0.3553], ["C", 0.8333, 0.0, 0.3553], ["C", 0.6667, 0.1667, 0.3553], ["C", 0.8333, 0.5, 0.3553], ["C", 0.0, 0.8333, 0.3553], ["C", 0.0, 0.3333, 0.3553], ["H", 0.1667, 0.6667, 0.3325], ["H", 0.3333, 0.0, 0.3325], ["H", 0.1667, 0.1667, 0.3325], ["H", 0.3333, 0.5, 0.3325], ["H", 0.5, 0.8333, 0.3325], ["H", 0.5, 0.3333, 0.3325], ["H", 0.6667, 0.6667, 0.3325], ["H", 0.8333, 0.0, 0.3325], ["H", 0.6667, 0.1667, 0.3325], ["H", 0.8333, 0.5, 0.3325], ["H", 0.0, 0.8333, 0.3325], ["H", 0.0, 0.3333, 0.3325], ["Si", 0.0029, 0.4958, 0.9977], ["Si", 0.1631, 0.8348, 0.9986], ["Si", 0.9986, 0.0002, 0.0011], ["Si", 0.1684, 0.3354, 1.0], ["Si", 0.3334, 0.6702, 0.0017], ["Si", 0.3301, 0.1644, 0.9995], ["Si", 0.497, 0.4998, 0.0008], ["Si", 0.6653, 0.8305, 0.0014], ["Si", 0.5047, 0.0039, 0.0021], ["Si", 0.6659, 0.3308, 0.9985], ["Si", 0.8281, 0.6619, 0.9995], ["Si", 0.8353, 0.1688, 0.0006], ["C", 0.1641, 0.6675, 0.0121], ["C", 0.3337, 0.9991, 0.0127], ["C", 0.1668, 0.1682, 0.0137], ["C", 0.3327, 0.502, 0.0138], ["C", 0.5017, 0.8354, 0.0144], ["C", 0.4987, 0.3326, 0.0121], ["C", 0.664, 0.6649, 0.0141], ["C", 0.8313, 0.9988, 0.0131], ["C", 0.6682, 0.1683, 0.0144], ["C", 0.8352, 0.4975, 0.0116], ["C", 0.997, 0.8312, 0.0132], ["C", 0.0024, 0.3333, 0.0135], ["Si", 0.1651, 0.6667, 0.053], ["Si", 0.3332, 0.9997, 0.0533], ["Si", 0.1669, 0.1674, 0.0535], ["Si", 0.3329, 0.5, 0.0538], ["Si", 0.5006, 0.8338, 0.0542], ["Si", 0.4998, 0.3329, 0.053], ["Si", 0.6662, 0.6664, 0.0538], ["Si", 0.8328, 0.9996, 0.0536], ["Si", 0.6671, 0.1674, 0.0539], ["Si", 0.8341, 0.4992, 0.0525], ["Si", 0.9994, 0.8323, 0.0532], ["Si", 0.0005, 0.3335, 0.0534], ["C", 0.1667, 0.5, 0.0668], ["C", 0.3333, 0.8333, 0.0668], ["C", 0.1667, 1.0, 0.0668], ["C", 0.3333, 0.3333, 0.0668], ["C", 0.5, 0.6667, 0.0668], ["C", 0.5, 0.1667, 0.0668], ["C", 0.6667, 0.5, 0.0668], ["C", 0.8333, 0.8333, 0.0668], ["C", 0.6667, 1.0, 0.0668], ["C", 0.8333, 0.3333, 0.0668], ["C", 0.0, 0.6667, 0.0668], ["C", 0.0, 0.1667, 0.0668], ["Si", 0.1667, 0.5, 0.1071], ["Si", 0.3333, 0.8333, 0.1071], ["Si", 0.1667, 1.0, 0.1071], ["Si", 0.3333, 0.3333, 0.1071], ["Si", 0.5, 0.6667, 0.1071], ["Si", 0.5, 0.1667, 0.1071], ["Si", 0.6667, 0.5, 0.1071], ["Si", 0.8333, 0.8333, 0.1071], ["Si", 0.6667, 1.0, 0.1071], ["Si", 0.8333, 0.3333, 0.1071], ["Si", 0.0, 0.6667, 0.1071], ["Si", 0.0, 0.1667, 0.1071], ["C", 0.1667, 0.6667, 0.1205], ["C", 0.3333, 0.0, 0.1205], ["C", 0.1667, 0.1667, 0.1205], ["C", 0.3333, 0.5, 0.1205], ["C", 0.5, 0.8333, 0.1205], ["C", 0.5, 0.3333, 0.1205], ["C", 0.6667, 0.6667, 0.1205], ["C", 0.8333, 0.0, 0.1205], ["C", 0.6667, 0.1667, 0.1205], ["C", 0.8333, 0.5, 0.1205], ["C", 0.0, 0.8333, 0.1205], ["C", 0.0, 0.3333, 0.1205], ["Si", 0.1667, 0.6667, 0.1607], ["Si", 0.3333, 0.0, 0.1607], ["Si", 0.1667, 0.1667, 0.1607], ["Si", 0.3333, 0.5, 0.1607], ["Si", 0.5, 0.8333, 0.1607], ["Si", 0.5, 0.3333, 0.1607], ["Si", 0.6667, 0.6667, 0.1607], ["Si", 0.8333, 0.0, 0.1607], ["Si", 0.6667, 0.1667, 0.1607], ["Si", 0.8333, 0.5, 0.1607], ["Si", 0.0, 0.8333, 0.1607], ["Si", 0.0, 0.3333, 0.1607], ["C", 1.0, 0.5, 0.174], ["C", 0.1667, 0.8333, 0.174], ["C", 0.0, 0.0, 0.174], ["C", 0.1667, 0.3333, 0.174], ["C", 0.3333, 0.6667, 0.174], ["C", 0.3333, 0.1667, 0.174], ["C", 0.5, 0.5, 0.174], ["C", 0.6667, 0.8333, 0.174], ["C", 0.5, 1.0, 0.174], ["C", 0.6667, 0.3333, 0.174], ["C", 0.8333, 0.6667, 0.174], ["C", 0.8333, 0.1667, 0.174], ["Si", 1.0, 0.5, 0.2142], ["Si", 0.1667, 0.8333, 0.2142], ["Si", 0.0, 0.0, 0.2142], ["Si", 0.1667, 0.3333, 0.2142], ["Si", 0.3333, 0.6667, 0.2142], ["Si", 0.3333, 0.1667, 0.2142], ["Si", 0.5, 0.5, 0.2142], ["Si", 0.6667, 0.8333, 0.2142], ["Si", 0.5, 1.0, 0.2142], ["Si", 0.6667, 0.3333, 0.2142], ["Si", 0.8333, 0.6667, 0.2142], ["Si", 0.8333, 0.1667, 0.2142], ["C", 0.1667, 0.6667, 0.2276], ["C", 0.3333, 0.0, 0.2276], ["C", 0.1667, 0.1667, 0.2276], ["C", 0.3333, 0.5, 0.2276], ["C", 0.5, 0.8333, 0.2276], ["C", 0.5, 0.3333, 0.2276], ["C", 0.6667, 0.6667, 0.2276], ["C", 0.8333, 0.0, 0.2276], ["C", 0.6667, 0.1667, 0.2276], ["C", 0.8333, 0.5, 0.2276], ["C", 0.0, 0.8333, 0.2276], ["C", 0.0, 0.3333, 0.2276], ["H", 0.1667, 0.6667, 0.2504], ["H", 0.3333, 0.0, 0.2504], ["H", 0.1667, 0.1667, 0.2504], ["H", 0.3333, 0.5, 0.2504], ["H", 0.5, 0.8333, 0.2504], ["H", 0.5, 0.3333, 0.2504], ["H", 0.6667, 0.6667, 0.2504], ["H", 0.8333, 0.0, 0.2504], ["H", 0.6667, 0.1667, 0.2504], ["H", 0.8333, 0.5, 0.2504], ["H", 0.0, 0.8333, 0.2504], ["H", 0.0, 0.3333, 0.2504], ["O", 0.1585, 0.8532, 0.9634], ["Ge", 0.0816, 0.3998, 0.9379], ["O", 0.8783, 0.5287, 0.6671], ["O", 0.4976, 0.2021, 0.7118], ["Al", 0.7024, 0.6939, 0.9425], ["Ge", 0.5209, 0.6326, 0.6964], ["O", 0.9828, 0.115, 0.6689], ["O", 0.1886, 0.0379, 0.6637], ["O", 0.1675, 0.7609, 0.6748], ["O", 0.6632, 0.3179, 0.6164], ["O", 0.6965, 0.9771, 0.8242], ["Ge", 0.1479, 0.0035, 0.9492], ["O", 0.7107, 0.7356, 0.7732], ["Al", 0.8754, 0.193, 0.897], ["Al", 0.1183, 0.9863, 0.842], ["O", 0.9336, 0.9432, 0.7201], ["O", 0.7079, 0.1809, 0.667], ["O", 0.1704, 0.6976, 0.8957], ["O", 0.342, 0.3056, 0.9178], ["O", 0.5508, 0.5994, 0.9168], ["Ge", 0.0133, 0.5533, 0.8836], ["O", 0.7961, 0.6463, 0.9662], ["O", 0.84, 0.8188, 0.9231], ["O", 0.4951, 0.5037, 0.6185], ["O", 0.1518, 0.3299, 0.6169], ["Ge", 0.115, 0.8592, 0.6536], ["O", 0.1849, 0.3556, 0.9647], ["Ge", 0.3878, 0.4654, 0.9347], ["Al", 0.7891, 0.6142, 0.6542], ["Al", 0.8966, 0.927, 0.6837], ["Al", 0.8707, 0.8689, 0.8894], ["O", 0.8778, 0.2118, 0.7131], ["O", 0.1146, 0.4709, 0.6692], ["O", 0.866, 0.2235, 0.8587], ["O", 0.265, 0.9563, 0.7476], ["O", 0.8343, 0.1786, 0.9665], ["O", 0.3474, 0.6935, 0.9671], ["Ge", 0.516, 0.6693, 0.6382], ["Ge", 0.1792, 0.2035, 0.8984], ["Al", 0.8429, 0.6746, 0.8539], ["O", 0.1897, 0.3169, 0.8694], ["O", 0.0036, 0.0057, 0.9666], ["O", 0.7318, 0.9297, 0.6817], ["Ge", 0.7745, 0.623, 0.7846], ["Ge", 0.9269, 0.3602, 0.8329], ["Al", 0.8477, 0.0569, 0.8449], ["O", 0.6479, 0.6567, 0.6663], ["O", 0.4203, 0.5158, 0.7729], ["O", 0.5322, 0.0058, 0.9658], ["O", 0.0574, 0.5165, 0.8487], ["O", 0.6446, 0.8154, 0.6184], ["O", 0.3689, 0.2045, 0.7682], ["O", 0.4594, 0.2821, 0.8192], ["O", 0.0408, 0.2285, 0.758], ["Ge", 0.6284, 0.9873, 0.7916], ["Ge", 0.614, 0.284, 0.8053], ["O", 0.5548, 0.1075, 0.7937], ["O", 0.2897, 0.3161, 0.6592], ["Ge", 0.6749, 0.1718, 0.631], ["O", 0.9896, 0.8524, 0.8639], ["O", 0.8579, 0.5595, 0.8779], ["O", 0.0302, 0.0301, 0.6186], ["O", 0.6565, 0.3044, 0.9645], ["Ge", 0.5345, 0.6934, 0.7634], ["Ge", 0.3297, 0.3073, 0.8475], ["O", 0.0268, 0.5037, 0.6163], ["Al", 0.1597, 0.485, 0.6341], ["Ge", 0.3441, 0.1283, 0.7329], ["Ge", 0.8158, 0.1177, 0.6825], ["Al", 0.691, 0.1789, 0.9479], ["O", 0.8064, 0.6438, 0.6178], ["O", 0.2632, 0.5242, 0.9225], ["O", 0.0836, 0.0424, 0.7753], ["O", 0.419, 0.6568, 0.6694], ["O", 0.8282, 0.3517, 0.7586], ["O", 0.2526, 0.1294, 0.8634], ["Ge", 0.8776, 0.5055, 0.7386], ["Ge", 0.1387, 0.1593, 0.6461], ["O", 0.3349, 0.638, 0.6185], ["O", 0.5188, 0.017, 0.6181], ["O", 0.5396, 0.7336, 0.7264], ["O", 0.0034, 0.0654, 0.8273], ["O", 0.2522, 0.3059, 0.81], ["O", 0.4966, 0.5112, 0.9657], ["Al", 0.2382, 0.0122, 0.7815], ["O", 0.4124, 0.6593, 0.8702], ["O", 0.0386, 0.2281, 0.9183], ["O", 0.7747, 0.3718, 0.8237], ["O", 0.8255, 0.1705, 0.6164], ["O", 0.0215, 0.4863, 0.9629], ["O", 0.3501, 0.1937, 0.6169], ["O", 0.1567, 0.8325, 0.619], ["O", 0.7568, 0.0521, 0.7652], ["Al", 0.8664, 0.2175, 0.7498], ["O", 0.216, 0.1705, 0.7195], ["O", 0.929, 0.8026, 0.6644], ["O", 0.9712, 0.2816, 0.8049], ["O", 0.2044, 0.9537, 0.8151], ["O", 0.0329, 0.5567, 0.7189], ["O", 0.4896, 0.4494, 0.8598], ["Al", 0.4401, 0.3385, 0.6405], ["O", 0.4673, 0.8355, 0.9157], ["Ge", 0.4962, 0.8366, 0.9505], ["Ge", 0.0568, 0.087, 0.7395], ["Al", 0.4231, 0.368, 0.7875], ["O", 0.6439, 0.8134, 0.9647], ["O", 0.6281, 0.4329, 0.7821], ["Al", 0.5391, 0.6122, 0.8768], ["O", 0.4929, 0.8141, 0.7807], ["O", 0.1304, 0.0274, 0.913], ["O", 0.9144, 0.646, 0.7624], ["O", 0.8719, 0.028, 0.8809], ["O", 0.309, 0.1471, 0.9649], ["O", 0.7159, 0.1446, 0.9142], ["O", 0.7224, 0.7258, 0.8688], ["Al", 0.3277, 0.6887, 0.8972], ["Ge", 0.5762, 0.3818, 0.7001], ["O", 0.4695, 0.4597, 0.7091], ["Ge", 0.07, 0.1899, 0.797], ["Ge", 0.0436, 0.5745, 0.6819], ["O", 0.8401, 0.6642, 0.8181], ["O", 0.7351, 0.4961, 0.7178], ["O", 0.9702, 0.4045, 0.9074], ["O", 0.59, 0.3895, 0.663]]}, "definitions": "The barrier for holes is the channel's valence edge less the insulator's, and that for electrons is the insulator's conduction edge less the channel's. By our own rule, the glass's valence edge passes over one filled level for every 20 anions, which in oxides usually puts it 0.2 to 0.7 eV under the highest, and with nitrogen can put it further. Its conduction edge passes over up to as many empty levels that are spread over fewer than ten atoms.", "run_times": ["r²SCAN and HSE06 on the channel's crystal (8 atoms): 8 s on 16 vCPUs (Intel Xeon).", "melt, quench and vibrations of the glass with PET-MAD, 6 runs (112 atoms): 2,410 to 2,509 s each on 4 vCPUs (AMD EPYC).", "r²SCAN relaxation of the glass in the DFT code, 6 runs (112 atoms): 117 to 485 s each on 16 vCPUs (AMD EPYC, Intel Xeon).", "levels of the glass in the DFT code, once with HSE06 and twice with dielectric-dependent PBE0, 6 runs (112 atoms): 287 to 1,444 s each on 16 vCPUs (AMD EPYC, Intel Xeon).", "melt and quench of the insulator on the channel with PET-MAD, 10 runs (292 atoms): 1,281 to 2,148 s each on 16 vCPUs (AMD EPYC, Intel Xeon).", "r²SCAN relaxation of the stack in the DFT code, 10 runs (388 atoms): 254 to 782 s each on 16 vCPUs (Intel Xeon)."]}